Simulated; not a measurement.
{"formula": "MgHg2Se3", "space_group": "Imm2", "property": "point defect", "of": {"defect": "Hg on Se's site", "site": ["Se", "4d", 0, 0.1619, 0.2479]}, "method": {"name": "DD-RSH-CAM supercell at one k-point, with the atoms held where r²SCAN+rVV10 left them after a search in PBEsol, and corrected for its size", "program": "VASP 6.6.1, with our DFT code for the band gap and the permittivities, and pydefect 0.10.1 for the correction"}, "notes": ["Those differ slightly, which adds to the error of any difference between the runs, and can by itself fail a check.", "Charges from +2 to −4 were calculated, in a supercell of 48 atoms whose images lie 10.5 Å apart. There, at one mean-value k-point, away from Γ, VASP relaxed 25 defect structures with PBEsol, and then, with r²SCAN+rVV10, the best at each charge that the defect held. A relaxation stops, often at its first step in the second functional, once it is predicted to gain under 4 meV more in the first or 8 meV in the second, and that gain is counted. One that runs out of steps may have up to 50 meV left. The size correction (after Kumagai and Oba) uses a static permittivity of 14.3 to 16.9 by axis, from our DFT code's perturbation theory with r²SCAN. That functional gives this crystal a direct gap of only 0.53 eV, so the permittivity is a rough one, from a coarse k-mesh that avoids the points of high symmetry. Of two sites it is on the one that is lowest at a charge of −4, by 0.34 eV in PBEsol. Its other charges were started only there, and on another site its levels may differ.", "Only the nearest neighbours are listed, so longer bonds may be left out.", "A shallow level's depth isn't the hybrid's own, since the model takes its mass and permittivity from the study in r²SCAN."], "caution": "The crystal's structure or ground state is in some doubt; see the notes after the results.", "values": {"host_band_gap_eV": 1.33, "stable_charges": [2, 1, 0], "transition_levels": [{"charges": "+2/+1", "above_valence_band_eV": 1.31, "below_conduction_band_eV": 0.02, "kind": "shallow donor"}, {"charges": "+1/0", "above_valence_band_eV": 1.33, "below_conduction_band_eV": 0.0, "kind": "shallow donor"}]}, "structure": {"cell": {"a": 4.314, "b": 12.865, "c": 6.041}, "sites": [["Mg", "2a", 0, 0, 0], ["Hg", "4d", 0, 0.3343, 0.0058], ["Se", "2b", 0, 0.5, 0.2712], ["Se", "4d", 0, 0.1619, 0.2479]], "relaxed_in": "r²SCAN+rVV10", "starting_structure": "a calculated one from the Alexandria database"}, "ground_state": {"method": "r²SCAN+rVV10", "program": "our DFT code", "energy_above_hull_meV_per_atom": 36, "magnetic_order": "none"}, "notes_on_the_results": {"notes": ["VASP then ran DD-RSH-CAM on three of the defect's structures and on the perfect cell, with the atoms held. Those are the states that were stable in r²SCAN or might become so, and the hybrid hasn't tested any other charge. The valence-band top is the perfect cell's highest level, moved by r²SCAN's step from its k-point to the true top, and the gap of 1.3 eV is DD-RSH-CAM's by our DFT code. These values leave out spin–orbit coupling, which narrows the ground state's gap by 0.08 eV. DD-RSH-CAM's share of exact exchange falls from 100% at short range to 12% at long range, which is the inverse of the crystal's electronic permittivity, and is half way between at 0.4 Å.", "As the Fermi level rises through the gap, the defect's charge goes from +2 to +1, then 0. (+2/+1) is shallow: no deeper state of its electron was found, and a hydrogen-like model with a calculated band mass of 0.091 free-electron masses binds it by roughly 0.021 eV. (+1/0) is shallow: no deeper state of its electron was found, and a hydrogen-like model with a calculated band mass of 0.091 free-electron masses binds it by under 0.01 eV. No negative state was found to be stable in the gap.", "Counting from the valence-band top, the study from r²SCAN+rVV10's energies, in HSE06's gap of 1.0 eV, has (+2/+1) shallow, about 0.021 eV from the conduction-band bottom by a hydrogen-like model; (+1/0) shallow, under 0.01 eV from the conduction-band bottom by a hydrogen-like model.", "At a charge of +2, it has 1 Mg at 3.14 Å and 3 Hg at 3.16 Å, where Se had 1 Mg at 2.57 Å and 3 Hg at 2.66 Å.", "The remaining notes are on the crystal's structure and ground state.", "In r²SCAN+rVV10, a gap as narrow as this crystal's is often half the real one, or less."], "on_the_method": {"known_error": "This sort of defect wasn't checked systematically, but donors' levels deeper than 0.1 eV were 0.4 eV from measured ones on average, and anion vacancies' 0.2 eV."}}, "run_times": {"this_property": ["Our DFT code, r²SCAN DFPT permittivity and Born charges with their ground state (6 atoms, 240 k-points, further k-points of its own for the field's response): 74 s on 16 vCPUs (Intel Xeon).", "Our DFT code, RPA@r²SCAN dielectric matrix at one q-point with its ground state (6 atoms, 9 k-points, 699 empty bands, 150 eV screening cutoff): 27 s on 16 vCPUs (AMD EPYC).", "Our DFT code, DD-RSH-CAM single point (6 atoms, 135 k-points): 44 s on 16 vCPUs (AMD EPYC).", "Our DFT code, r²SCAN single point, 2 runs (6 atoms): 7 s (72 k-points) and 12 s (240 k-points) on 4 vCPUs (Intel Xeon 6975P-C).", "Our DFT code, r²SCAN single point with band energies, 2 runs (6 atoms, 135 k-points): 13 s (bands at 4 k-points) and 34 s (bands at 136 k-points) on 4 vCPUs.", "Our DFT code, HSE06 single point (6 atoms, 135 k-points): 59 s on 16 vCPUs (AMD EPYC).", "Our DFT code, r²SCAN single point with band energies (6 atoms, 135 k-points, bands at 4 k-points): 7 s on 4 vCPUs (AMD EPYC).", "Our DFT code, r²SCAN DFPT permittivity and Born charges with their ground state (6 atoms, 48 k-points): 3.3 min on 4 vCPUs (Intel Xeon 6975P-C).", "Our DFT code, r²SCAN DFPT Γ-point phonons with their ground state (6 atoms, 48 k-points): 7.2 min on 4 vCPUs (AMD EPYC).", "pydefect, finite-size charge corrections, 32 runs: 2 to 3 s each on 4 vCPUs, summing to 71 s.", "Its runs, timed or not, include those on the perfect crystal, and the semilocal search for the defect's structures."]}}